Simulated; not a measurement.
{"material": "amorphous Zr₀.₉La₀.₁O₁.₉₅ on GaN", "family": "amorphous insulators on GaN and silicon carbide", "design": {"channel": "GaN", "host": "Zr", "guest": "La", "share": 0.1, "nitrogen": 0}, "what": "one cell of amorphous Zr₀.₉La₀.₁O₁.₉₅", "formula": "La4Zr31O68", "method": "Quenched from the melt with the learned potential PET-MAD, which also gave the vibrations, and relaxed with its cell in r²SCAN (our DFT code). The gap with vibrations is from one snapshot, so its difference from the gap at rest is noisy. A gap is at Γ. It passes over one filled level for every 20 anions, and up to as many empty ones that are spread over fewer than ten atoms. The optical permittivity is from r²SCAN in VASP.", "check_against_measurements": {"summary": "Barriers for holes were compared with 18 photoemission values from three groups, mostly of simple oxides on GaN. A change of insulator within one group's values was 0.63 eV off, against 1.03 eV for predicting no change, but among the metal oxides alone it was hardly better than predicting no change. Barriers for electrons failed the same check (1.6 eV off, no better than no change), and oxynitrides, the interface's own dipole and the other properties are unchecked.", "properties": {"barrier for holes": {"bar": "missed, with an error in a change of 0.63 eV, where 0.5 was allowed and predicting no change gives 1.03", "least_change_taken_as_resolved": "0.65 eV"}}, "failed": {"barrier for electrons": "an error in a change of 1.63 eV, against a bar of 0.50 and 1.60 for predicting no change"}}, "known_limit": "Against 12 measured cases on GaN and SiC, ten of this method's conduction edges were within about 0.8 eV, as often high as low. MgO's was about 3 eV too low, and that of an oxide of Al and Ti 1.5 eV too high. So a change in the barrier for electrons between insulators was no better than predicting none.", "caveats": ["By our own rule, a cell is partly crystallised if its cations' strongest Bragg peak is over half a perfect crystal's. Glassy ones have 0.15 to 0.4 of it, and some lie between.", "The hybrid's gaps of these glasses can miss those of real films by about 2 eV either way. Silica's is 9.9 eV against a measured 8.9 (Afanas'ev and Stesmans, 2000), and MgO's barriers on GaN are 2.3 eV for holes and 0.1 for electrons, against a measured 1.2 and 2.8 (Supardan and colleagues, 2019)."], "quench_ps": 14.1, "partly_crystallised": false, "density_g_cm3": 5.377, "optical_permittivity_zz": 4.454, "gap_ev": {"r2scan": 4.302, "hse06": 5.382, "dielectric_dependent_pbe0": 5.906, "dielectric_dependent_pbe0_with_vibrations": 5.82}, "cations": {"La": {"anions_around": 7.0, "median_bond_angstrom": 2.492}, "Zr": {"anions_around": 6.419, "median_bond_angstrom": 2.121}}, "largest_force_left_ev_angstrom": 0.06, "structure_from_learned_potential": {"lattice_angstrom": [[11.11, 0.0, 0.0], [0.0, 11.11, 0.0], [0.0, 0.0, 11.11]], "sites_fractional": [["O", 0.0292, 0.6959, 0.7096], ["O", 0.7461, 0.9144, 0.8785], ["O", 0.9938, 0.6726, 0.4776], ["O", 0.1831, 0.7813, 0.404], ["Zr", 0.748, 0.1917, 0.3106], ["Zr", 0.2487, 0.4197, 0.719], ["O", 0.66, 0.2066, 0.1471], ["Zr", 0.6991, 0.9946, 0.0541], ["O", 0.3233, 0.4627, 0.1229], ["O", 0.919, 0.5717, 0.2699], ["Zr", 0.4534, 0.8481, 0.1255], ["O", 0.5203, 0.1542, 0.7154], ["Zr", 0.5591, 0.476, 0.7097], ["O", 0.0666, 0.0618, 0.5514], ["O", 0.9215, 0.2459, 0.5812], ["Zr", 0.4893, 0.6275, 0.3819], ["Zr", 0.1522, 0.0008, 0.7027], ["Zr", 0.7389, 0.8979, 0.3399], ["O", 0.8245, 0.4599, 0.0963], ["Zr", 0.0904, 0.2701, 0.9498], ["O", 0.4455, 0.6942, 0.2107], ["Zr", 0.8075, 0.3074, 0.7215], ["O", 0.328, 0.2698, 0.3141], ["La", 0.4247, 0.2045, 0.5295], ["O", 0.0913, 0.3912, 0.0923], ["O", 0.7919, 0.136, 0.9618], ["O", 0.4191, 0.3804, 0.653], ["O", 0.2193, 0.2779, 0.5819], ["O", 0.507, 0.7988, 0.9651], ["O", 0.423, 0.7693, 0.5077], ["Zr", 0.2791, 0.1068, 0.2172], ["O", 0.2019, 0.8294, 0.6322], ["O", 0.1938, 0.9108, 0.8667], ["Zr", 0.9029, 0.0313, 0.8587], ["O", 0.8194, 0.3552, 0.3428], ["O", 0.1313, 0.1357, 0.3194], ["O", 0.5844, 0.947, 0.1983], ["O", 0.9584, 0.9383, 0.705], ["O", 0.2955, 0.6003, 0.6966], ["O", 0.4434, 0.4702, 0.8676], ["Zr", 0.4647, 0.5471, 0.0303], ["Zr", 0.9911, 0.0765, 0.2095], ["Zr", 0.2604, 0.4531, 0.307], ["La", 0.3519, 0.7682, 0.8049], ["O", 0.6623, 0.5832, 0.2994], ["O", 0.8461, 0.6424, 0.8837], ["O", 0.9037, 0.2373, 0.149], ["Zr", 0.1257, 0.8901, 0.0375], ["O", 0.8933, 0.8971, 0.4574], ["Zr", 0.9592, 0.4003, 0.2244], ["Zr", 0.3018, 0.8962, 0.4782], ["O", 0.5625, 0.0515, 0.9387], ["O", 0.5559, 0.3827, 0.0638], ["O", 0.0772, 0.7195, 0.0536], ["O", 0.624, 0.7832, 0.4137], ["O", 0.7269, 0.9039, 0.6308], ["O", 0.8521, 0.7752, 0.2678], ["O", 0.8057, 0.0242, 0.2112], ["Zr", 0.6023, 0.767, 0.6012], ["Zr", 0.0344, 0.7307, 0.3], ["O", 0.1503, 0.5894, 0.2354], ["O", 0.5783, 0.2424, 0.3686], ["O", 0.0916, 0.3789, 0.3587], ["La", 0.4564, 0.2425, 0.9084], ["O", 0.5068, 0.8839, 0.7117], ["O", 0.1271, 0.4864, 0.88], ["O", 0.582, 0.6585, 0.7673], ["O", 0.0666, 0.9053, 0.2216], ["Zr", 0.6189, 0.0151, 0.7614], ["Zr", 0.7686, 0.6319, 0.1693], ["O", 0.2941, 0.564, 0.443], ["O", 0.7694, 0.6783, 0.6086], ["O", 0.9212, 0.3326, 0.8817], ["O", 0.6701, 0.3496, 0.8498], ["O", 0.5682, 0.5759, 0.5434], ["O", 0.6736, 0.3692, 0.6123], ["Zr", 0.8704, 0.0581, 0.5523], ["O", 0.786, 0.1156, 0.719], ["O", 0.0575, 0.1236, 0.8246], ["Zr", 0.6924, 0.73, 0.9091], ["O", 0.8713, 0.4696, 0.6761], ["Zr", 0.7509, 0.315, 0.0183], ["O", 0.1056, 0.486, 0.6332], ["O", 0.4013, 0.1872, 0.1086], ["O", 0.3599, 0.0131, 0.3526], ["O", 0.4551, 0.4627, 0.3124], ["O", 0.3144, 0.6564, 0.9849], ["Zr", 0.078, 0.2341, 0.4783], ["Zr", 0.9063, 0.7853, 0.6049], ["Zr", 0.495, 0.3035, 0.2207], ["Zr", 0.1696, 0.6502, 0.5645], ["O", 0.2951, 0.9356, 0.1137], ["La", 0.7839, 0.5127, 0.4751], ["O", 0.639, 0.6, 0.0287], ["O", 0.3054, 0.0337, 0.6081], ["O", 0.9623, 0.9694, 0.017], ["O", 0.7305, 0.8024, 0.078], ["O", 0.2449, 0.2841, 0.8575], ["Zr", 0.974, 0.5492, 0.7938], ["O", 0.9206, 0.139, 0.378], ["Zr", 0.1743, 0.5628, 0.0499], ["O", 0.7157, 0.0577, 0.4407], ["O", 0.1318, 0.129, 0.0814]]}, "structure_after_r2scan": {"lattice_angstrom": [[11.141, 0.093, 0.159], [0.093, 11.421, -0.243], [0.159, -0.243, 10.86]], "sites_fractional": [["O", 0.0236, 0.7094, 0.7052], ["O", 0.742, 0.9125, 0.8864], ["O", 0.0123, 0.682, 0.4697], ["O", 0.1971, 0.7793, 0.3854], ["Zr", 0.7453, 0.185, 0.3226], ["Zr", 0.2317, 0.4213, 0.7179], ["O", 0.6631, 0.2, 0.1561], ["Zr", 0.6823, 0.0068, 0.0556], ["O", 0.3109, 0.4489, 0.1137], ["O", 0.9093, 0.5656, 0.2862], ["Zr", 0.4546, 0.8601, 0.1512], ["O", 0.5192, 0.1483, 0.7022], ["Zr", 0.5173, 0.503, 0.7042], ["O", 0.0629, 0.0668, 0.5524], ["O", 0.9035, 0.2432, 0.5764], ["Zr", 0.488, 0.6255, 0.3753], ["Zr", 0.1477, 0.9925, 0.699], ["Zr", 0.7446, 0.8928, 0.3167], ["O", 0.8229, 0.457, 0.0978], ["Zr", 0.077, 0.2531, 0.9592], ["O", 0.4488, 0.697, 0.2102], ["Zr", 0.8018, 0.3089, 0.7293], ["O", 0.3324, 0.27, 0.3191], ["La", 0.4112, 0.201, 0.5319], ["O", 0.0826, 0.4, 0.0756], ["O", 0.7991, 0.1226, 0.975], ["O", 0.4055, 0.3653, 0.6719], ["O", 0.2027, 0.2838, 0.584], ["O", 0.5093, 0.8317, 0.9786], ["O", 0.4283, 0.771, 0.4988], ["Zr", 0.2821, 0.1059, 0.2071], ["O", 0.2096, 0.8257, 0.6255], ["O", 0.1956, 0.9035, 0.8617], ["Zr", 0.8997, 0.0199, 0.861], ["O", 0.8211, 0.3457, 0.3398], ["O", 0.1371, 0.1332, 0.32], ["O", 0.5803, 0.9703, 0.212], ["O", 0.9592, 0.9347, 0.6947], ["O", 0.3229, 0.5885, 0.6965], ["O", 0.4698, 0.4749, 0.883], ["Zr", 0.4692, 0.5396, 0.0628], ["Zr", 0.9938, 0.0742, 0.2046], ["Zr", 0.2572, 0.4455, 0.3025], ["La", 0.3634, 0.7693, 0.8157], ["O", 0.6605, 0.5755, 0.3017], ["O", 0.8419, 0.6567, 0.8996], ["O", 0.9277, 0.2367, 0.134], ["Zr", 0.1318, 0.8832, 0.0377], ["O", 0.8951, 0.8959, 0.4443], ["Zr", 0.9608, 0.4053, 0.2238], ["Zr", 0.3066, 0.892, 0.4669], ["O", 0.565, 0.0709, 0.9318], ["O", 0.5647, 0.3789, 0.0734], ["O", 0.0877, 0.7181, 0.074], ["O", 0.6338, 0.7872, 0.4048], ["O", 0.732, 0.9016, 0.6285], ["O", 0.8663, 0.768, 0.2522], ["O", 0.8087, 0.0283, 0.2057], ["Zr", 0.6074, 0.7725, 0.5945], ["Zr", 0.0441, 0.7316, 0.2862], ["O", 0.1435, 0.5739, 0.2375], ["O", 0.5777, 0.251, 0.3832], ["O", 0.0915, 0.3694, 0.3533], ["La", 0.4601, 0.2582, 0.8967], ["O", 0.507, 0.889, 0.7078], ["O", 0.121, 0.5204, 0.8681], ["O", 0.5757, 0.6756, 0.7725], ["O", 0.0702, 0.9104, 0.2228], ["Zr", 0.6189, 0.0192, 0.7566], ["Zr", 0.7711, 0.6246, 0.1724], ["O", 0.301, 0.5621, 0.4369], ["O", 0.773, 0.6776, 0.6037], ["O", 0.914, 0.3137, 0.8856], ["O", 0.6749, 0.3026, 0.8685], ["O", 0.5642, 0.5856, 0.5385], ["O", 0.659, 0.3974, 0.646], ["Zr", 0.87, 0.0527, 0.5508], ["O", 0.7882, 0.1114, 0.7244], ["O", 0.0559, 0.1098, 0.8265], ["Zr", 0.6813, 0.7387, 0.9245], ["O", 0.8759, 0.4634, 0.686], ["Zr", 0.7595, 0.3024, 0.0262], ["O", 0.1091, 0.5058, 0.623], ["O", 0.407, 0.187, 0.1048], ["O", 0.3627, 0.9944, 0.3292], ["O", 0.4543, 0.4681, 0.2822], ["O", 0.3284, 0.6474, 0.9925], ["Zr", 0.0682, 0.2304, 0.4754], ["Zr", 0.905, 0.787, 0.5903], ["Zr", 0.5005, 0.295, 0.223], ["Zr", 0.1758, 0.6556, 0.557], ["O", 0.2976, 0.9345, 0.1046], ["La", 0.7695, 0.4997, 0.4841], ["O", 0.6341, 0.6083, 0.0367], ["O", 0.2971, 0.0327, 0.5969], ["O", 0.974, 0.9643, 0.0147], ["O", 0.7106, 0.8107, 0.1066], ["O", 0.2241, 0.3009, 0.8627], ["Zr", 0.9669, 0.572, 0.7893], ["O", 0.9217, 0.135, 0.3746], ["Zr", 0.179, 0.5582, 0.0438], ["O", 0.7168, 0.0519, 0.4411], ["O", 0.1418, 0.1216, 0.079]]}, "run_times": ["r²SCAN and HSE06 on the channel's crystal in our DFT code (4 atoms): 11 s on 16 vCPUs (Intel Xeon).", "melt, quench and vibrations of the glass with PET-MAD, 6 runs (103 atoms): 1,222 to 3,414 s each on 4 vCPUs (AMD EPYC, Intel Xeon).", "r²SCAN relaxation of the glass in our DFT code, 6 runs (103 atoms): 112 to 885 s each on 16 vCPUs (AMD EPYC, Intel Xeon).", "levels of the glass in our DFT code, once with HSE06 and twice with dielectric-dependent PBE0, 6 runs (103 atoms): 249 to 346 s each on 16 vCPUs (AMD EPYC, Intel Xeon).", "melt and quench of the insulator on the channel with PET-MAD, 10 runs (283 atoms): 774 to 5,680 s each on 16 vCPUs (AMD EPYC, Intel Xeon).", "r²SCAN relaxation of the stack in our DFT code, 10 runs (373 atoms): 333 to 715 s each on 16 vCPUs (AMD EPYC, Intel Xeon)."]}